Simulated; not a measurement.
{"material": "amorphous SiO₂/largely crystalline HfO₂ with an oxide layer of 75% Yb and 25% Ta", "family": "dipole layers between amorphous silica and largely crystalline hafnia", "design": {"dopant": "Yb", "codopant": "Ta", "share": 25}, "added_cations_1e14_per_cm2": {"Ta": 1.81, "Yb": 5.44}, "method": "Learned potentials made this structure. NEP89 quenched the two films, and PET-MAD relaxed them, and then, with every mass set to 25 u, melted the middle of the stack at 5000 K, held it at 3200 K for 4.5 ps, cooled it to 1400 K in 9 ps and then to 100 K, and relaxed it. r²SCAN in VASP at 420 eV (PAW, Γ point, dipole correction) then relaxed it for up to 12 steps, towards 0.12 eV/Å. Atoms tagged 0 stayed where the potentials put them, and those tagged 2 moved as one body. A threshold shift is the vacuum step of a blank, which is the same stack with a layer of HfO₂, less this stack's. The learned potential is poor for open 4f shells, so it melted Lu in place of Yb, and only the DFT relaxation tells the two apart. There Yb is trivalent, with its 4f electrons held in the core, so their levels are left out of the gap. Our DFT code has no PAW file of Eu, Gd or Yb with 4f in the core, so VASP calculated these cells. The undoped ones are our DFT code's.", "check_against_measurements": "This method missed its check: for six elements, differences between mean shifts were 0.32 V off, where 0.25 was allowed and predicting no change gives 0.44. That supports a large change's direction, and not its size. The other quantities are unchecked. No measured shift was compared for Yb.", "limits": "There is no silicon channel, gate metal or fixed charge, and the layer was put at the interface by hand. The potentials have no explicit long-range electrostatics. PET-MAD's energies favour large dipoles more than r²SCAN's do, so it probably exaggerates differences between layers. The slab's free faces can set its gap. The melt's height is fixed by an assumed volume for each oxide, which the added thickness mostly repeats.", "note": "This is one small glass. Its step scatters from glass to glass by 0.6 to 1.2 V, depending on the layer, so only the mean of many is a prediction. A state's shares are of its weight inside VASP's PAW spheres, and another division would give other shares.", "zero_of_the_shifts": "The blank only adds HfO₂ to HfO₂, which should shift nothing, yet its vacuum step lies 0.26 ± 0.05 V from that of the stack with no layer, for an unknown cause. So the zero of these shifts is unsure by about that much, and those from the blank were mostly more negative than the measured ones.", "threshold_shift_of_all_cells_V": {"mean": 0.003, "standard_error": 0.075, "cells": 128, "mean_from_the_stack_with_no_layer": 0.268}, "r2SCAN": {"vacuum_step_hafnia_less_silica_eV": -2.369, "slab_gap_eV": 3.916, "highest_filled_state_shares": {"O": 0.94, "Si": 0.0, "Hf": 0.0, "Yb": 0.06, "Ta": 0.0}, "lowest_empty_state_shares": {"O": 0.19, "Si": 0.0, "Hf": 0.8, "Yb": 0.0, "Ta": 0.0}, "threshold_shift_V": 0.876, "largest_force_left_eV_per_angstrom": 0.685, "dopants": {"Ta": {"effective_coordination_number": 5.19, "oxygen_bond_angstrom": 1.971, "share_of_its_oxygens_on_Si": 0.25, "share_of_its_oxygens_on_Hf": 0.58}, "Yb": {"effective_coordination_number": 4.83, "oxygen_bond_angstrom": 2.16, "share_of_its_oxygens_on_Si": 0.5, "share_of_its_oxygens_on_Hf": 0.36}}, "Si_O_Si_bridges": 40, "oxygens_on_one_Si": 16, "O_O_bonds": 0}, "HSE06_on_that_structure": {"slab_gap_eV": 5.073}, "structure_from_the_learned_potentials": {"cell_angstrom": [10.5, 10.5, 29.0], "elements": "O Si Si O O Si Si O O Si O O Si O O O O O Si O O O O O O O O O Si O O Si O O O Si Si O O O Si O O O Si O O Si O O Si Si Si O Si O O O O Si O O Si Si Si O Si Si O O O O Hf Hf O Hf Hf O O O Hf Hf O O O O O O O O O O Hf O O O Hf Hf Hf O O O O O O Hf O Hf O O O O O O O O O Hf Hf Hf O O O Hf O O O Hf O O Hf Hf Hf O O Hf O O Hf O O Hf O Hf O Yb Ta Yb Yb O O Yb Yb O Yb O Ta O O O O O O O O O", "tags": "1000101111101001001100001010101011101111000010000101110001101010001001101211121122121222121222211212211122211212112222212111111212112122221111221111111111111111111111", "positions_angstrom": [[10.228, 0.026, 9.947], [2.773, 7.508, 6.002], [5.548, 6.995, 6.806], [3.584, 1.217, 7.747], [2.676, 1.2, 10.213], [3.217, 6.475, 8.512], [9.957, 5.301, 10.559], [0.435, 0.431, 12.565], [1.368, 8.216, 12.213], [6.038, 10.017, 10.519], [8.514, 2.385, 9.075], [2.497, 7.604, 7.601], [0.84, 3.417, 16.695], [8.548, 8.969, 5.844], [0.393, 4.509, 6.58], [7.21, 2.917, 16.615], [6.854, 7.806, 7.318], [10.115, 5.268, 8.943], [3.963, 1.062, 9.292], [6.032, 8.465, 11.071], [9.142, 8.653, 8.414], [6.147, 5.694, 6.044], [2.276, 0.732, 5.614], [8.913, 0.657, 7.381], [9.702, 3.747, 11.026], [10.33, 0.14, 5.237], [1.972, 3.87, 15.708], [8.212, 4.478, 7.288], [5.34, 0.191, 13.375], [4.796, 1.503, 5.464], [8.782, 6.115, 11.235], [2.027, 4.667, 6.534], [2.927, 6.862, 10.104], [6.349, 0.47, 14.6], [7.004, 3.645, 10.547], [0.05, 9.358, 8.834], [5.604, 3.668, 9.586], [5.953, 0.435, 11.874], [4.699, 10.135, 9.606], [6.544, 6.929, 13.265], [6.69, 4.342, 6.745], [7.545, 0.778, 5.12], [4.416, 7.71, 5.85], [2.776, 3.269, 6.124], [9.701, 0.236, 11.486], [5.593, 3.934, 7.887], [2.401, 5.958, 5.566], [9.656, 5.201, 7.396], [9.346, 6.672, 6.785], [8.668, 1.499, 11.54], [8.824, 0.057, 5.849], [8.531, 3.131, 15.658], [1.51, 7.364, 10.826], [0.798, 8.193, 9.66], [1.202, 10.078, 5.942], [2.55, 5.073, 8.022], [4.798, 6.534, 8.166], [0.907, 5.853, 11.142], [5.095, 2.146, 9.7], [6.364, 1.635, 5.878], [2.513, 3.286, 12.801], [6.475, 1.238, 7.46], [8.426, 2.83, 10.626], [3.366, 1.736, 6.231], [7.773, 1.135, 8.443], [0.888, 9.844, 7.532], [5.452, 7.844, 12.474], [8.456, 7.984, 7.11], [6.737, 3.186, 5.632], [8.271, 4.062, 14.385], [7.293, 0.054, 9.603], [1.851, 8.677, 5.348], [5.752, 1.866, 17.49], [4.56, 2.269, 23.454], [3.499, 9.262, 17.666], [10.19, 0.114, 16.302], [2.756, 0.682, 17.849], [2.809, 1.12, 23.878], [4.341, 3.569, 18.206], [9.857, 7.14, 13.82], [2.807, 10.186, 22.35], [6.312, 10.185, 22.349], [1.647, 7.129, 18.761], [4.559, 3.522, 21.872], [4.119, 6.95, 12.653], [6.312, 8.812, 23.819], [9.81, 8.811, 23.83], [8.07, 8.774, 21.867], [4.439, 0.874, 19.016], [2.807, 6.373, 23.879], [6.37, 9.854, 20.207], [4.56, 0.797, 22.063], [9.807, 4.931, 22.355], [8.059, 6.05, 22.059], [6.31, 1.12, 23.877], [0.093, 6.995, 16.716], [8.189, 9.311, 19.405], [4.559, 7.519, 23.451], [4.188, 2.765, 19.938], [1.051, 8.773, 21.867], [8.062, 3.524, 21.87], [9.609, 2.399, 19.434], [6.375, 7.977, 15.78], [2.766, 9.676, 20.205], [1.058, 0.8, 22.061], [2.806, 4.932, 22.357], [4.558, 6.047, 22.064], [10.089, 6.068, 18.349], [4.653, 7.069, 19.235], [6.311, 3.561, 23.825], [9.111, 9.561, 14.888], [8.062, 0.8, 22.058], [9.786, 3.874, 16.517], [9.646, 7.703, 19.418], [1.058, 3.522, 21.875], [2.805, 8.812, 23.818], [6.309, 6.372, 23.877], [8.062, 2.267, 23.452], [6.309, 4.933, 22.354], [4.588, 9.139, 19.451], [4.56, 8.772, 21.867], [6.348, 4.98, 20.197], [9.94, 4.848, 20.224], [0.914, 8.807, 19.763], [6.338, 0.015, 17.431], [3.928, 1.577, 16.48], [8.151, 5.236, 18.374], [8.061, 7.519, 23.45], [1.109, 4.362, 18.101], [9.805, 3.559, 23.828], [7.214, 9.649, 15.854], [0.842, 3.264, 19.859], [1.056, 7.52, 23.451], [1.096, 9.341, 15.193], [9.806, 6.368, 23.879], [9.81, 10.181, 22.352], [9.809, 1.116, 23.88], [1.057, 6.048, 22.063], [1.788, 8.058, 16.727], [7.128, 7.826, 18.582], [9.885, 10.088, 20.242], [8.05, 3.588, 19.724], [2.809, 3.562, 23.83], [1.058, 2.266, 23.457], [5.46, 5.634, 17.126], [2.305, 1.351, 12.174], [10.424, 8.81, 13.504], [3.581, 5.006, 12.086], [4.972, 6.517, 15.069], [4.599, 4.64, 14.056], [1.009, 1.78, 16.994], [8.299, 5.841, 13.226], [3.559, 2.978, 14.669], [2.81, 4.444, 20.216], [3.279, 5.519, 18.197], [2.292, 1.918, 19.512], [6.349, 6.159, 18.642], [5.011, 9.101, 13.435], [9.186, 1.635, 15.514], [9.144, 9.333, 12.132], [6.428, 2.45, 19.405], [4.626, 4.642, 10.364], [1.025, 9.795, 17.887], [3.13, 6.717, 16.28], [3.966, 1.056, 13.506], [8.793, 9.892, 17.518]]}, "structure_after_r2SCAN": {"cell_angstrom": [10.5, 10.5, 29.0], "elements": "O Si Si O O Si Si O O Si O O Si O O O O O Si O O O O O O O O O Si O O Si O O O Si Si O O O Si O O O Si O O Si O O Si Si Si O Si O O O O Si O O Si Si Si O Si Si O O O O Hf Hf O Hf Hf O O O Hf Hf O O O O O O O O O O Hf O O O Hf Hf Hf O O O O O O Hf O Hf O O O O O O O O O Hf Hf Hf O O O Hf O O O Hf O O Hf Hf Hf O O Hf O O Hf O O Hf O Hf O Yb Ta Yb Yb O O Yb Yb O Yb O Ta O O O O O O O O O", "tags": "1000101111101001001100001010101011101111000010000101110001101010001001101211121122121222121222211212211122211212112222212111111212112122221111221111111111111111111111", "positions_angstrom": [[10.206, 0.065, 9.896], [2.773, 7.508, 6.002], [5.548, 6.995, 6.806], [3.584, 1.217, 7.747], [2.643, 1.016, 10.18], [3.217, 6.475, 8.512], [9.927, 5.407, 10.521], [0.326, 0.49, 12.493], [1.376, 8.303, 12.165], [6.086, 10.005, 10.441], [8.471, 2.421, 9.078], [2.497, 7.604, 7.601], [0.976, 3.854, 16.208], [8.548, 8.969, 5.844], [0.393, 4.509, 6.58], [7.528, 3.159, 16.66], [6.854, 7.806, 7.318], [10.115, 5.268, 8.943], [3.956, 1.043, 9.28], [6.039, 8.436, 10.901], [9.142, 8.653, 8.414], [6.147, 5.694, 6.044], [2.276, 0.732, 5.614], [8.913, 0.657, 7.381], [9.538, 3.918, 11.106], [10.33, 0.14, 5.237], [2.13, 4.33, 15.256], [8.212, 4.478, 7.288], [5.449, 0.172, 13.325], [4.796, 1.503, 5.464], [8.8, 6.37, 11.048], [2.027, 4.667, 6.534], [2.896, 6.865, 10.094], [6.45, 0.362, 14.582], [6.92, 3.713, 10.528], [0.05, 9.358, 8.834], [5.538, 3.69, 9.559], [6.07, 0.378, 11.826], [4.763, 10.15, 9.528], [6.524, 6.983, 13.092], [6.69, 4.342, 6.745], [7.545, 0.778, 5.12], [4.416, 7.71, 5.85], [2.776, 3.269, 6.124], [9.615, 0.312, 11.399], [5.593, 3.934, 7.887], [2.401, 5.958, 5.566], [9.656, 5.201, 7.396], [9.346, 6.672, 6.785], [8.61, 1.588, 11.506], [8.824, 0.057, 5.849], [8.602, 3.382, 15.405], [1.499, 7.405, 10.817], [0.789, 8.191, 9.64], [1.202, 10.078, 5.942], [2.55, 5.073, 8.022], [4.798, 6.534, 8.166], [0.899, 5.881, 11.163], [5.02, 2.176, 9.747], [6.364, 1.635, 5.878], [2.531, 3.194, 12.57], [6.475, 1.238, 7.46], [8.346, 2.923, 10.612], [3.366, 1.736, 6.231], [7.773, 1.135, 8.443], [0.888, 9.844, 7.532], [5.425, 7.866, 12.284], [8.456, 7.984, 7.11], [6.737, 3.186, 5.632], [7.966, 4.204, 14.201], [7.359, 0.036, 9.581], [1.851, 8.677, 5.348], [5.822, 2.139, 17.207], [4.736, 2.9, 22.903], [3.535, 9.76, 17.144], [10.224, 0.47, 15.932], [2.771, 1.149, 17.523], [2.985, 1.751, 23.327], [4.354, 3.853, 17.71], [9.795, 7.223, 13.67], [2.983, 10.817, 21.8], [6.489, 10.816, 21.798], [1.833, 7.62, 18.291], [4.736, 4.153, 21.321], [4.068, 7.033, 12.465], [6.488, 9.443, 23.268], [9.986, 9.442, 23.279], [8.247, 9.405, 21.316], [4.52, 1.37, 18.649], [2.984, 7.004, 23.328], [6.56, 10.446, 19.744], [4.736, 1.428, 21.512], [9.984, 5.562, 21.804], [8.236, 6.681, 21.508], [6.487, 1.751, 23.326], [0.229, 7.571, 16.303], [8.398, 9.804, 19.15], [4.736, 8.15, 22.9], [4.272, 3.265, 19.508], [1.228, 9.404, 21.316], [8.238, 4.155, 21.319], [9.686, 2.975, 18.975], [6.581, 7.779, 15.857], [2.934, 10.238, 19.613], [1.235, 1.432, 21.511], [2.983, 5.564, 21.806], [4.735, 6.678, 21.513], [10.24, 6.63, 17.907], [4.909, 7.645, 18.517], [6.488, 4.192, 23.274], [9.09, 9.665, 14.82], [8.238, 1.431, 21.508], [9.93, 4.227, 15.938], [9.856, 8.217, 19.051], [1.235, 4.153, 21.324], [2.982, 9.444, 23.268], [6.486, 7.003, 23.326], [8.238, 2.898, 22.901], [6.486, 5.564, 21.803], [4.85, 9.712, 18.808], [4.737, 9.403, 21.316], [6.6, 5.681, 19.528], [10.078, 5.421, 19.694], [1.116, 9.301, 19.277], [6.097, 0.126, 17.224], [4.091, 1.864, 16.154], [8.352, 5.783, 17.695], [8.238, 8.15, 22.899], [1.208, 4.841, 17.589], [9.982, 4.19, 23.278], [7.298, 9.598, 15.929], [0.916, 3.804, 19.35], [1.232, 8.151, 22.9], [1.141, 9.726, 14.804], [9.983, 6.999, 23.328], [9.986, 10.812, 21.801], [9.986, 1.747, 23.329], [1.234, 6.679, 21.512], [2.0, 8.529, 16.299], [7.447, 8.444, 18.082], [10.12, 10.657, 19.746], [8.081, 4.149, 19.049], [2.986, 4.193, 23.279], [1.235, 2.897, 22.906], [5.436, 5.763, 16.701], [2.313, 1.194, 12.135], [10.338, 8.921, 13.383], [3.368, 5.074, 11.902], [5.012, 6.542, 14.709], [4.543, 4.742, 13.756], [1.155, 2.223, 16.545], [8.266, 5.942, 13.023], [3.628, 3.076, 14.38], [2.977, 5.007, 19.698], [3.445, 5.93, 17.722], [2.359, 2.437, 19.128], [6.544, 6.78, 17.83], [5.08, 9.081, 13.35], [9.264, 1.933, 15.089], [9.047, 9.397, 12.017], [6.439, 2.976, 19.071], [4.538, 4.712, 10.239], [1.09, 10.275, 17.444], [3.23, 7.114, 15.841], [4.094, 1.062, 13.401], [8.78, 10.53, 17.238]]}, "run_times": ["melt and quench of 2 cells with the learned potential PET-MAD, 64 runs (166 atoms): 2,061 to 5,567 s each on 4 vCPUs (AMD EPYC, Intel Xeon).", "r²SCAN relaxation in VASP, 128 runs (166 atoms): 935 to 7,889 s each on 16 vCPUs (AMD EPYC, Intel Xeon).", "HSE06 single point in VASP, 4 runs (166 atoms): 1,552 to 1,945 s each on 16 vCPUs (AMD EPYC)."]}